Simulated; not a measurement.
{"formula": "K2NpPuSe4", "space_group": "P2/m", "property": "band gap", "method": {"name": "HSE06, without phonons or spin–orbit coupling", "program": "dft", "known_error": "We have no test on such magnets, and in our tests on four magnetic dioxides of actinides HSE06 missed the measured gap by 0.3 eV on average."}, "notes": ["The least direct gap is taken within one spin.", "Spin–orbit coupling, which is left out, splits a partly filled f shell, and may change this gap markedly.", "Coordinates of k are in the reciprocal axes of the conventional cell.", "The remaining notes are on the crystal's structure and ground state.", "A partly filled 5f shell has several states in r²SCAN, and a calculation can end in one that is up to 0.1 eV per atom above the lowest, with another gap and another ranking of the magnetic orders.", "The ground state's moments on neptunium and plutonium are the spins alone, without the orbital moments that spin–orbit coupling brings. The real moments on neptunium and plutonium, and their order, may be quite different, or they may vanish.", "r²SCAN puts the filled 5f levels of neptunium and plutonium too high and the empty ones too low, so the real gap may be much wider than r²SCAN's.", "r²SCAN+rVV10 can choose the wrong magnetic order, or give one to a crystal that really has none."], "structure": {"cell": {"a": 7.416, "b": 4.319, "c": 7.928, "beta": 108.34}, "sites": [["K", "1a", 0, 0, 0], ["K", "1e", 0.5, 0.5, 0], ["Np", "1f", 0, 0.5, 0.5], ["Pu", "1g", 0.5, 0, 0.5], ["Se", "2m", 0.2377, 0, 0.7115], ["Se", "2n", 0.2636, 0.5, 0.2892]], "relaxed_in": "r²SCAN+rVV10", "starting_structure": "a calculated one from the Alexandria database"}, "values": {"band_gap_eV": 1.54, "gap_type": "indirect, but nearly direct", "valence_top_at": "Γ", "conduction_bottom_at": "zone-boundary point k = (0.5, 0.5, −0.5)", "least_direct_gap_eV": 1.56, "least_direct_gap_at": "Γ", "band_gap_with_spin_orbit_eV": null}, "ground_state": {"method": "r²SCAN+rVV10", "program": "dft", "energy_above_hull_meV_per_atom": 0, "band_gap_eV": 0.29, "band_gap_with_spin_orbit_eV": 0.28, "magnetic_order": "ferromagnetic"}, "notes_on_the_results": {"notes": ["Both edges belong to the majority spin.", "HSE06 with spin–orbit coupling isn't set up here for magnets. The change that the coupling makes in r²SCAN+rVV10 would leave a gap of 1.52 eV, but what it does to this partly filled shell there needn't hold in HSE06."]}, "run_times": {"this_property": ["HSE06 single point with band energies, with its SCF unconverged (8 atoms, 45 k-points, bands at 8 k-points, spin-polarised): 44 s on 16 vCPUs (AMD EPYC).", "HSE06 single point with band energies, 2 runs (8 atoms, 45 k-points, bands at 8 k-points, spin-polarised): 5.0 to 36 min each on 16 vCPUs.", "PBEsol+U single point, 2 runs (8 atoms, 12 k-points, spin-polarised): 21 s to 3.8 min each on 4 vCPUs (Intel Xeon).", "PBEsol+U search for the lowest filling of the orbitals (8 atoms, 12 k-points, spin-polarised, light settings): 3.2 min on 4 vCPUs (Intel Xeon).", "Together these used 12 vCPU-hours."]}}